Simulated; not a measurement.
{"formula": "BaCaZrSnO6", "space_group": "F-43m", "property": "orbital make-up of the electronic states", "method": {"name": "r²SCAN, with Löwdin's projections of the states", "program": "our DFT code", "known_error": "In our tests on 61 crystals, our DFT code and VASP agreed within 0.05 eV on a centre and 1 point on a share nine times in ten, but another choice of orbitals often changes a share by 10 to 60% of itself, and typically moves a centre by 0.1 eV, or by 0.3 for an early metal's d and 0.7 for a metal's p."}, "notes": ["Our DFT code projects the states on free atoms' orbitals, made orthogonal by Löwdin's method, and our own script averages over energy, so counts and shares are approximate.", "A shell's centre is the mean energy of the middle 80% of its filled states, over all its element's atoms, and its marks are the means around their 10% and 90% points. Its count includes its share of the bonds, so a formally empty shell has one too.", "What a shell has below the lowest energy that is counted, as in the 2s bands of N, O and F, is left out, so its count can be short.", "Energies are from the valence-band top, and states are counted down to −12 eV, or −17 for Ba 5p and Sn 5s. A shell may have gaps between its marks, so its centre is a mean and needn't be a level. Weight in a distant band can pull a mark far out, and the centre too.", "The shares of the highest filled and the lowest empty state are means over any states that are degenerate with them. Those within 0.3 eV can differ, since a flatter band nearby can outweigh that state.", "The rest of the states lies in shells that aren't named, such as most elements' outer s, or in no orbital, as between the atoms. At the lowest empty state it is so large that the named shells are a poor description. Most metals' empty p shells aren't projected on, so their neighbours' counts and shares take in part of that weight.", "The empty d shells of Ba and Ca are projected on for the shares, and not for the counts.", "The d shells of Ba and Ca are wide enough to take in part of the neighbours' states, so their weight in the filled states can be too high.", "These states are calculated without spin–orbit coupling, which would split Ba 5p and Sn 5p.", "The remaining notes are on the crystal's structure and ground state.", "The gap in r²SCAN is typically 20 to 30% too narrow, by our tests."], "values": {"filled_shells": {"Ba 5p": {"electrons_per_atom": 5.9, "centre_eV": -10.32, "lower_mark_eV": -10.5, "upper_mark_eV": -9.1}, "Zr 4d": {"electrons_per_atom": 1.9, "centre_eV": -2.93, "lower_mark_eV": -4.9, "upper_mark_eV": -1.6}, "Sn 5s": {"electrons_per_atom": 0.6, "centre_eV": -6.21, "lower_mark_eV": -6.5, "upper_mark_eV": -5.6}, "Sn 5p": {"electrons_per_atom": 0.9, "centre_eV": -3.75, "lower_mark_eV": -4.4, "upper_mark_eV": -2.2}, "O 2p": {"electrons_per_atom": 5.1, "centre_eV": -1.81, "lower_mark_eV": -4.2, "upper_mark_eV": -0.5}}, "shares_within_0.3_eV_of_the_valence_band_top_percent": {"O 2p": 97, "Ca 3d": 1, "Ba 5d": 1, "the rest": 1}, "shares_within_0.3_eV_of_the_conduction_band_bottom_percent": {"Ca 3d": 28, "Zr 4d": 27, "O 2p": 8, "Ba 5d": 6, "Sn 5s": 3, "the rest": 29}, "shares_of_the_highest_filled_state_percent": {"O 2p": 99, "the rest": 1}, "shares_of_the_lowest_empty_state_percent": {"Sn 5s": 8, "O 2p": 6, "the rest": 86}}, "structure": {"cell": {"a": 8.233}, "sites": [["Ba", "4a", 0, 0, 0], ["Ca", "4b", 0.5, 0.5, 0.5], ["Zr", "4c", 0.25, 0.25, 0.25], ["Sn", "4d", 0.75, 0.75, 0.75], ["O", "24g", 0.5018, 0.25, 0.25]], "relaxed_in": "r²SCAN", "starting_structure": "a calculated one from the Alexandria database"}, "ground_state": {"method": "r²SCAN", "program": "our DFT code", "energy_above_hull_meV_per_atom": 93, "magnetic_order": "none"}, "notes_on_the_results": {"notes": ["The highest energy at which Ba 5p holds most of the states is −10.06 eV, and the next band begins 3.40 eV above that."]}, "run_times": {"this_property": ["Our DFT code, r²SCAN single point with density of states, 2 runs (10 atoms, 6×6×6 k-mesh, 12×12×12 k-mesh for the density of states): 9 to 12 s each on 16 vCPUs (AMD EPYC).", "Of these, the runs added for the analysis of the shells (methods run: r²SCAN) used 3.2 vCPU-minutes.", "Of these, the runs added for the analysis of the band edges (methods run: r²SCAN) used 2.4 vCPU-minutes.", "A calculation may also rest on runs that weren't added for it."]}}